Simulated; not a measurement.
{"formula": "In2Te5", "space_group": "Cc", "property": "surface energy and band edges", "of": {"face": "(0 0 1)", "terminations": ["Te, with Te at 0.30 Å and In at 0.87 Å beneath it as cut", "Te, with Te at 0.40 Å and In at 0.97 Å beneath it as cut"]}, "method": {"name": "r²SCAN+rVV10 on a slab, with HSE06 for the band edges that are marked so", "program": "dft", "known_error": "In our tests on ten faces, ionisation energies were on average 0.4 eV off in HSE06 and 0.8 in r²SCAN, and up to 1.1 and 1.7 too low (MgO), and seven faces' affinities 0.3 and 0.4 eV off on average, and up to 0.9 and 1.2; the surface energy is untested."}, "notes": ["Layers, chains or molecules can stay where the learned potential left them, with forces under the limit, so the outer atoms' moves are unsure.", "The cut breaks no bond between nearest neighbours.", "The slab's two sides differ, so its energy and stress are their means, and any pair of numbers is in the order of the terminations.", "The slab is bare and stoichiometric. A learned potential (PET-OMat) chose its cut and starting positions, from which r²SCAN+rVV10 relaxed it, with its middle held. A reconstruction may have been missed.", "The values leave out spin–orbit coupling.", "The remaining notes are on the crystal's structure and ground state.", "Without spin–orbit coupling, a narrow gap in r²SCAN+rVV10 of a compound of Sb, Te, Hg or Tl can be too wide as well as too narrow."], "values": {"mean_surface_energy_J_per_m2": 0.16, "cleavage_energy_meV_per_A2": 19.9, "ionisation_energy_eV": [5.18, 5.06], "electron_affinity_eV": [4.12, 4.0], "ionisation_energy_hse06_eV": [5.3, 5.19], "electron_affinity_hse06_eV": [3.95, 3.83], "mean_tensile_surface_stress_averaged_over_directions_N_per_m": 0.0, "outer_atoms_move_out_from_slab_middle_A": [{"Te": 0.04}, {"Te": -0.01}]}, "structure": {"cell": {"a": 4.338, "b": 16.612, "c": 13.643, "beta": 91.4}, "sites": [["In", "4a", 0, 0.0025, 0], ["In", "4a", 0.0141, 0.3848, 0.1695], ["Te", "4a", 0.0149, 0.0099, 0.7114], ["Te", "4a", 0.0264, 0.3064, 0.5896], ["Te", "4a", 0.4625, 0.3408, 0.4364], ["Te", "4a", 0.4863, 0.2699, 0.7405], ["Te", "4a", 0.4949, 0.1026, 0.4582]], "relaxed_in": "r²SCAN+rVV10", "starting_structure": "a calculated one from the Materials Project", "slab": {"atoms": 28, "thickness_A": 27.3, "surface_cell": {"a": 4.34, "b": 8.58, "gamma": 75.4}}}, "ground_state": {"method": "r²SCAN+rVV10", "program": "dft", "energy_above_hull_meV_per_atom": 0, "magnetic_order": "none"}, "run_times": {"this_property": ["The learned potential PET-OMat, first guess at the structure, which DFT may not use (14 atoms): 10 s on 4 vCPUs (AMD EPYC).", "The learned potential PET-OMat, screening and relaxations of candidate slabs, 2 runs (at most 128 atoms): 62 s (1 face) and 6.1 min (14 faces) on 16 vCPUs (AMD EPYC).", "r²SCAN+rVV10 single point, 5 runs (cell with vacuum): from 20 s (14 atoms, 15 k-points) to 1.7 min (28 atoms, 15 k-points) on 16 vCPUs, summing to 6.0 min.", "r²SCAN+rVV10 single point, 4 runs: from 33 s (14 atoms, 30 k-points) to 2.9 min (28 atoms, 3 k-points, cell with vacuum) on 4 vCPUs, summing to 6.0 min.", "r²SCAN+rVV10 relaxation in a fixed cell, 4 runs (8 k-points, cell with vacuum): from 43 s (14 atoms, 3 steps) to 7.3 min (42 atoms, 7 steps) on 16 vCPUs (AMD EPYC), summing to 16 min.", "r²SCAN+rVV10 single point with band energies, 2 runs (cell with vacuum): 2.2 min (28 atoms, 15 k-points, bands at 35 k-points) and 4.9 min (42 atoms, 10 k-points, bands at 26 k-points) on 16 vCPUs (AMD EPYC).", "r²SCAN+rVV10 single point with band energies, 2 runs (14 atoms, bands at 1 k-point): 29 s (20 k-points) and 39 s (45 k-points) on 4 vCPUs (AMD EPYC).", "HSE06 single point with band energies (14 atoms, 45 k-points, bands at 6 k-points): 7.3 min on 32 vCPUs (AMD EPYC).", "HSE06 single point, 2 runs (cell with vacuum): 2.4 min (14 atoms, 6 k-points) and 5.5 min (28 atoms, 3 k-points) on 16 vCPUs (AMD EPYC).", "Together these used 16 vCPU-hours.", "These runs were for 2 cuts of its faces together."]}}